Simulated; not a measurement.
{"series": "C in Si", "what_changes": "the dopant's concentration, and with it the shape of its ordered array", "about": "These values are gathered from the members' own records, and the series may have further members that aren't given here. A pair of members is compared in the methods that have both. The methods disagree on it if two put it in opposite orders, each by more than any stated margin, and it's otherwise too close to tell if one is within that margin. Signs are counted likewise. A percentage is null where the mean size is within the margin. Agreement between methods doesn't show that they're right.", "quantities": [{"quantity": "free electrons for each dopant, with holes negative", "methods_and_checks": ["Plane-wave PAW calculations in VASP 6.6.1 (our patched build) of ordered supercells with the undoped lattice, on r²SCAN's structures (with rVV10 in a layered host), with no spin–orbit coupling. Our own script unfolds their bands onto the host's."], "members": [{"member": "0.463% of the Si sites (2.3×10²⁰ cm⁻³)", "r²SCAN": 0.0, "TASK": 0.0, "LAK": 0.0}, {"member": "0.781% of the Si sites (3.9×10²⁰ cm⁻³)", "r²SCAN": 0.0, "TASK": 0.0, "LAK": 0.0}, {"member": "1.56% of the Si sites (7.7×10²⁰ cm⁻³)", "HSE06": 0.0, "r²SCAN": 0.0, "TASK": 0.0, "LAK": 0.0}, {"member": "1.85% of the Si sites (9.2×10²⁰ cm⁻³)", "note": "In HSE06, r²SCAN, TASK and LAK other states lie between the host's edges, so the cell's own gap is narrower.", "HSE06": 0.0, "r²SCAN": 0.0, "TASK": 0.0, "LAK": 0.0}, {"member": "3.12% of the Si sites (1.5×10²¹ cm⁻³)", "HSE06": 0.0, "r²SCAN": 0.0, "TASK": 0.0, "LAK": 0.0}], "agreement": {"margin": 0.15, "all methods": {"on_each_member's_sign": {"agree": 0, "disagree": 0, "too_close_to_tell": 5}, "on_each_pair's_order": {"agree": 0, "disagree": 0, "too_close_to_tell": 10}}, "TASK against r²SCAN": {"on_each_member's_sign": {"agree": 0, "disagree": 0, "too_close_to_tell": 5}, "on_each_pair's_order": {"agree": 0, "disagree": 0, "too_close_to_tell": 10}, "mean_difference": 0.0, "mean_absolute_difference_as_percent_of_the_mean_size": null, "mean_absolute_difference_in_changes_between_members_as_percent_of_their_mean_size": null}, "LAK against r²SCAN": {"on_each_member's_sign": {"agree": 0, "disagree": 0, "too_close_to_tell": 5}, "on_each_pair's_order": {"agree": 0, "disagree": 0, "too_close_to_tell": 10}, "mean_difference": 0.0, "mean_absolute_difference_as_percent_of_the_mean_size": null, "mean_absolute_difference_in_changes_between_members_as_percent_of_their_mean_size": null}, "HSE06 against r²SCAN": {"on_each_member's_sign": {"agree": 0, "disagree": 0, "too_close_to_tell": 3}, "on_each_pair's_order": {"agree": 0, "disagree": 0, "too_close_to_tell": 3}, "mean_difference": 0.0, "mean_absolute_difference_as_percent_of_the_mean_size": null, "mean_absolute_difference_in_changes_between_members_as_percent_of_their_mean_size": null}}}, {"quantity": "the gap between the cell's own filled and empty bands, at the undoped lattice, in eV", "methods_and_checks": ["Plane-wave PAW calculations in VASP 6.6.1 (our patched build) of ordered supercells with the undoped lattice, on r²SCAN's structures (with rVV10 in a layered host), with no spin–orbit coupling. Our own script unfolds their bands onto the host's. It's over the k-points that were run, and counts the dopant's own bands. It's negative where they overlap, and isn't given where the carriers are clearly free or a band is partly filled."], "members": [{"member": "0.463% of the Si sites (2.3×10²⁰ cm⁻³)", "r²SCAN": 0.774, "TASK": 1.018, "LAK": 1.131}, {"member": "0.781% of the Si sites (3.9×10²⁰ cm⁻³)", "r²SCAN": 0.773, "TASK": 1.017, "LAK": 1.129}, {"member": "1.56% of the Si sites (7.7×10²⁰ cm⁻³)", "HSE06": 1.14, "r²SCAN": 0.774, "TASK": 1.016, "LAK": 1.129}, {"member": "1.85% of the Si sites (9.2×10²⁰ cm⁻³)", "note": "In HSE06, r²SCAN, TASK and LAK other states lie between the host's edges, so the cell's own gap is narrower.", "HSE06": 0.931, "r²SCAN": 0.511, "TASK": 0.728, "LAK": 0.847}, {"member": "3.12% of the Si sites (1.5×10²¹ cm⁻³)", "HSE06": 1.16, "r²SCAN": 0.792, "TASK": 1.039, "LAK": 1.147}], "agreement": {"margin": 0.01, "all methods": {"on_each_member's_sign": {"agree": 5, "disagree": 0}, "on_each_pair's_order": {"agree": 7, "disagree": 0, "too_close_to_tell": 3}}, "TASK against r²SCAN": {"on_each_member's_sign": {"agree": 5, "disagree": 0}, "on_each_pair's_order": {"agree": 7, "disagree": 0, "too_close_to_tell": 3}, "mean_difference": 0.239, "mean_absolute_difference_as_percent_of_the_mean_size": 32.9, "mean_absolute_difference_in_changes_between_members_as_percent_of_their_mean_size": 11.0}, "LAK against r²SCAN": {"on_each_member's_sign": {"agree": 5, "disagree": 0}, "on_each_pair's_order": {"agree": 7, "disagree": 0, "too_close_to_tell": 3}, "mean_difference": 0.352, "mean_absolute_difference_as_percent_of_the_mean_size": 48.5, "mean_absolute_difference_in_changes_between_members_as_percent_of_their_mean_size": 7.6}, "HSE06 against r²SCAN": {"on_each_member's_sign": {"agree": 3, "disagree": 0}, "on_each_pair's_order": {"agree": 3, "disagree": 0}, "mean_difference": 0.385, "mean_absolute_difference_as_percent_of_the_mean_size": 55.6, "mean_absolute_difference_in_changes_between_members_as_percent_of_their_mean_size": 19.2}}}, {"quantity": "the change in the gap between the host's band edges, at the undoped lattice, in eV", "methods_and_checks": ["Plane-wave PAW calculations in VASP 6.6.1 (our patched build) of ordered supercells with the undoped lattice, on r²SCAN's structures (with rVV10 in a layered host), with no spin–orbit coupling. Our own script unfolds their bands onto the host's. None of these functionals has the carriers' dynamical screening, which narrows a real doped crystal's gap, and only the hybrid has part of their exchange. The gap's narrowing by carriers missed our check: for Si in β-Ga₂O₃ and Zn in GaAs, HSE06 gave only about 12% of that inferred from measurements, and the meta-GGAs about 5%. For 11 isovalent dopants in tetrahedral hosts and In₂O₃, HSE06's change of gap, with the lattice free, always had the measured sign, and a median error of 0.02 eV, or 18% (15 to 34% in the meta-GGAs). It missed our check on the differences between one host's dopants. The array's shape matters. For 147 dopants in two shapes of cell, scaled to one concentration, r²SCAN's change of gap differed by a median of 0.012 eV (28% of it), and for one in ten by over 0.04 eV, or more than its own size. The edges are the host's own, at Γ and at 0.83 of the way from Γ to X, and each is the mean of any states that the dopant splits, at one k-point of the cell. Its own states, a split-off one or another valley may lie further into the gap."], "members": [{"member": "0.463% of the Si sites (2.3×10²⁰ cm⁻³)", "r²SCAN": 0.003, "TASK": 0.003, "LAK": 0.002}, {"member": "0.781% of the Si sites (3.9×10²⁰ cm⁻³)", "r²SCAN": -0.006, "TASK": -0.008, "LAK": -0.007}, {"member": "1.56% of the Si sites (7.7×10²⁰ cm⁻³)", "HSE06": -0.002, "r²SCAN": -0.005, "TASK": -0.008, "LAK": -0.008}, {"member": "1.85% of the Si sites (9.2×10²⁰ cm⁻³)", "note": "In HSE06, r²SCAN, TASK and LAK other states lie between the host's edges, so the cell's own gap is narrower.", "HSE06": -0.009, "r²SCAN": -0.015, "TASK": -0.021, "LAK": -0.021}, {"member": "3.12% of the Si sites (1.5×10²¹ cm⁻³)", "HSE06": 0.018, "r²SCAN": 0.013, "TASK": 0.015, "LAK": 0.01}], "agreement": {"margin": 0.01, "all methods": {"on_each_member's_sign": {"agree": 0, "disagree": 0, "too_close_to_tell": 5}, "on_each_pair's_order": {"agree": 4, "disagree": 0, "too_close_to_tell": 6}}, "TASK against r²SCAN": {"on_each_member's_sign": {"agree": 2, "disagree": 0, "too_close_to_tell": 3}, "on_each_pair's_order": {"agree": 4, "disagree": 0, "too_close_to_tell": 6}, "mean_difference": -0.0018, "mean_absolute_difference_as_percent_of_the_mean_size": null, "mean_absolute_difference_in_changes_between_members_as_percent_of_their_mean_size": 29.2}, "LAK against r²SCAN": {"on_each_member's_sign": {"agree": 1, "disagree": 0, "too_close_to_tell": 4}, "on_each_pair's_order": {"agree": 4, "disagree": 0, "too_close_to_tell": 6}, "mean_difference": -0.0028, "mean_absolute_difference_as_percent_of_the_mean_size": null, "mean_absolute_difference_in_changes_between_members_as_percent_of_their_mean_size": 18.5}, "HSE06 against r²SCAN": {"on_each_member's_sign": {"agree": 1, "disagree": 0, "too_close_to_tell": 2}, "on_each_pair's_order": {"agree": 2, "disagree": 0, "too_close_to_tell": 1}, "mean_difference": 0.00467, "mean_absolute_difference_as_percent_of_the_mean_size": 42.4, "mean_absolute_difference_in_changes_between_members_as_percent_of_their_mean_size": 10.7}}}, {"quantity": "the change in the gap once the lattice is free, in eV", "methods_and_checks": ["Plane-wave PAW calculations in VASP 6.6.1 (our patched build) of ordered supercells with the undoped lattice, on r²SCAN's structures (with rVV10 in a layered host), with no spin–orbit coupling. Our own script unfolds their bands onto the host's. None of these functionals has the carriers' dynamical screening, which narrows a real doped crystal's gap, and only the hybrid has part of their exchange. The gap's narrowing by carriers missed our check: for Si in β-Ga₂O₃ and Zn in GaAs, HSE06 gave only about 12% of that inferred from measurements, and the meta-GGAs about 5%. For 11 isovalent dopants in tetrahedral hosts and In₂O₃, HSE06's change of gap, with the lattice free, always had the measured sign, and a median error of 0.02 eV, or 18% (15 to 34% in the meta-GGAs). It missed our check on the differences between one host's dopants. The array's shape matters. For 147 dopants in two shapes of cell, scaled to one concentration, r²SCAN's change of gap differed by a median of 0.012 eV (28% of it), and for one in ten by over 0.04 eV, or more than its own size. The edges are the host's own, at Γ and at 0.83 of the way from Γ to X, and each is the mean of any states that the dopant splits, at one k-point of the cell. Its own states, a split-off one or another valley may lie further into the gap. To that is added the undoped host's change of gap, in r²SCAN, under the strain that would free the doped cell."], "members": [{"member": "0.463% of the Si sites (2.3×10²⁰ cm⁻³)", "r²SCAN": -0.006, "TASK": -0.007, "LAK": -0.007}, {"member": "0.781% of the Si sites (3.9×10²⁰ cm⁻³)", "r²SCAN": -0.022, "TASK": -0.024, "LAK": -0.023}, {"member": "1.56% of the Si sites (7.7×10²⁰ cm⁻³)", "HSE06": -0.033, "r²SCAN": -0.037, "TASK": -0.039, "LAK": -0.04}, {"member": "1.85% of the Si sites (9.2×10²⁰ cm⁻³)", "note": "In HSE06, r²SCAN, TASK and LAK other states lie between the host's edges, so the cell's own gap is narrower.", "HSE06": -0.045, "r²SCAN": -0.051, "TASK": -0.057, "LAK": -0.057}, {"member": "3.12% of the Si sites (1.5×10²¹ cm⁻³)", "HSE06": -0.046, "r²SCAN": -0.05, "TASK": -0.049, "LAK": -0.054}], "agreement": {"margin": 0.01, "all methods": {"on_each_member's_sign": {"agree": 4, "disagree": 0, "too_close_to_tell": 1}, "on_each_pair's_order": {"agree": 8, "disagree": 0, "too_close_to_tell": 2}}, "TASK against r²SCAN": {"on_each_member's_sign": {"agree": 4, "disagree": 0, "too_close_to_tell": 1}, "on_each_pair's_order": {"agree": 8, "disagree": 0, "too_close_to_tell": 2}, "mean_difference": -0.002, "mean_absolute_difference_as_percent_of_the_mean_size": 7.2, "mean_absolute_difference_in_changes_between_members_as_percent_of_their_mean_size": 12.7}, "LAK against r²SCAN": {"on_each_member's_sign": {"agree": 4, "disagree": 0, "too_close_to_tell": 1}, "on_each_pair's_order": {"agree": 9, "disagree": 0, "too_close_to_tell": 1}, "mean_difference": -0.003, "mean_absolute_difference_as_percent_of_the_mean_size": 9.0, "mean_absolute_difference_in_changes_between_members_as_percent_of_their_mean_size": 11.0}, "HSE06 against r²SCAN": {"on_each_member's_sign": {"agree": 3, "disagree": 0}, "on_each_pair's_order": {"agree": 2, "disagree": 0, "too_close_to_tell": 1}, "mean_difference": 0.00467, "mean_absolute_difference_as_percent_of_the_mean_size": 10.1, "mean_absolute_difference_in_changes_between_members_as_percent_of_their_mean_size": null}}}, {"quantity": "the lattice's mean linear strain over the dopants' density, in Å³", "methods_and_checks": ["r²SCAN in VASP 6.6.1 (our patched build): the stress of an ordered supercell, relaxed at the undoped lattice, over the host's stiffness. Against measured lattices, for 17 dopants in Si, Ge, diamond, GaAs, GaSb and two oxides, the median error in the strain over the dopants' density was 0.25 Å³, or 9%, with every sign right, which passed our check. In those oxides, Nb's in SrTiO₃ was 1% too large, and Sn's in In₂O₃ 37% too small. It has no layered host."], "members": [{"member": "0.463% of the Si sites (2.3×10²⁰ cm⁻³)", "r²SCAN": -8.29}, {"member": "0.781% of the Si sites (3.9×10²⁰ cm⁻³)", "r²SCAN": -8.04}, {"member": "1.56% of the Si sites (7.7×10²⁰ cm⁻³)", "r²SCAN": -8.02}, {"member": "1.85% of the Si sites (9.2×10²⁰ cm⁻³)", "note": "In HSE06, r²SCAN, TASK and LAK other states lie between the host's edges, so the cell's own gap is narrower.", "r²SCAN": -7.7}, {"member": "3.12% of the Si sites (1.5×10²¹ cm⁻³)", "r²SCAN": -8.03}]}]}